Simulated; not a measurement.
{"film": "Ir", "face": "Ir(111)", "precursor": "Ir(EtCp)(cod)", "co_reactants": ["HCOOH"], "abbreviations": {"EtCpH": "1-ethylcyclopentadiene, C7H10", "EtCp": "ethylcyclopentadienyl, C7H9", "cod": "1,5-cyclooctadiene, C8H12"}, "about": "A calculated cycle of thermal atomic layer deposition (ALD), in growth on one face of the film itself, so it says nothing of nucleation on another material. Its values are calculated, and use a measurement only where they say so. The precursor and the process may never have been tried, and volatility wasn't calculated. * marks an adsorbed species, (g) a gas and (s) a solid. Formulas show which atoms are joined, and no multiple bonds.", "caveat": "In rev-vdW-DF2's tests of this slab with Cl, CO and an adatom, a finer k-mesh than the energies' moved an energy of adsorption by up to 0.02 eV (1.0%), a wider cell (where the site was the same) by 0.05 eV (2.3%), and more held layers by 0.06 eV (2.9%), where the percentages are of those energies' mean size.", "series": ["Thermal ALD on Ir(111) with HCOOH, in which the metal's precursor changes", "Thermal ALD on Ir(111) from Ir(EtCp)(cod), in which the co-reactant changes", "Thermal ALD from Ir(EtCp)(cod) and HCOOH, in which the film or its face changes"], "conditions": "Ir(EtCp)(cod) at 10 Pa for 2 s, then HCOOH at 100 Pa for 10 s, each followed by 5 s in vacuum.", "method": {"slab": "The slab was cut from the crystal at rev-vdW-DF2's lattice (a = 3.859 Å), and is 11.1 Å thick, with its lowest 67% of atoms held.", "dft": "Plane-wave PAW DFT in our DFT code. Each adsorbed fragment and each step was calculated alone on a slab about 11 to 14 Å wide. Learned potentials proposed poses and paths, and rev-vdW-DF2 gave the structures and the adsorbates' harmonic vibrations. r²SCAN+rVV10, optB88-vdW and RPBE are single points on those. optB88-vdW is close kin to rev-vdW-DF2, so their agreement shows little. RPBE has no dispersion, and can leave a molecule unbound on those structures, which acts as a false barrier to its landing, so its kinetics means little for bulky precursors.", "network": "The steps were listed by rule: the loss of each ligand, the scissions of small fragments, chosen transfers of H and of ligands, and the ways to volatile products. A step outside that list may be faster. A metal complex or silane that any of our cycles doses is taken only in the pose in which it lands, even where a step makes it on the face. Some have a form that is lower by 0.2 to about 2 eV, so such a step can be far too slow. A larger ligand breaks down only by the one or two routes that a rough search with the learned potential PET-MAD found easiest, and takes H in one order. That choice matters: for one Ru precursor, adding other cycles' carbon fragments cut the growth 7 to 600 times, and the precursor's own deposition thousands of times.", "rates": "Harmonic transition-state theory, on the adsorbates' own modes less a saddle's lowest, with those under 50 cm⁻¹ raised to that, and ideal gases with their full entropy. There's no tunnelling, and equivalent paths count once. Diffusion and a molecule's landing in its adsorbed state are assumed to have no barrier. An atom joins or leaves a solid, with no barrier, as a bare adatom. On a flat face a lone one usually lies well above the solid, so the last ligand may leave more easily at a real step or island. A metal atom can also do so with one of the face's O, as at a kink, and in a further run with one halogen. Either can give etching, which may or may not be real. Where DFT's layers of a compound film's own elements, or of Al or Zn, gather into islands, atoms also pass straight between those and the solids, which can speed etching as well as growth, though a step's values are a lone adatom's. Other atoms first have to leave theirs.", "simulation": "Our own mean-field rate equations, with 15 sites a nm² and nothing fitted to measurements, ran from the clean face for up to 100 cycles. Residues can go on building up for thousands, so even a growth that isn't marked as still changing may later fall, or stop. By-products never return, one with a metal, Si or B but no C or H leaves no faster than its vapour pressure in that functional allows (where it isn't also a reactant, and the calculated solids and 100 Pa of O2 can make it up; RPBE's is often many powers of ten above the others', and can give false etching), and the face keeps its structure. In a cycle, residues stay on top and block the face, and a solid that their chemical potentials favour is only noted. The precursor was also run by itself, on the steps that all its cycles on this face share, and once more with its metal's carbides, nitrides, oxides and phosphides free to grow and one atomic layer of the film within reach. Any carbon of its own can also become graphite, with no barrier, in a third such run, and in no other. In those three its own O, and its N except on a nitride, are crowded as its other fragments are. No other solid has a surface of its own, so the model can miss the growth of an oxide that ends a real window. The cycles ended sooner only where they repeated exactly, or were very slow to integrate. Any others are marked as still changing if their deposit varied by over 5% plus 0.005 atoms a nm² in the last 30, unless they swing. A swing's mean can depend on the time steps. Bare foreign adatoms that are under 1e-20 a site name no solid, unless the face also holds islands of them, or bare carbon chains.", "crowding": "A fragment's binding weakens as in DFT's layers of it, or of one with the same two or more atoms other than H, and steeply beyond the densest, which a small cell can make too sharp for a large ligand. Any other, and NH3, is raised by the layer's spreading pressure times its van der Waals footprint, and if it's volatile by at most its binding. Any attraction in DFT's layers is left out, unless single atoms gather into islands. A gas with a calculated vapour pressure counts as volatile above 1e-4 Pa, a sharp switch that can itself start or stop the growth. Only this cycle's own layers lend their curves, so another cycle on this face may crowd the same fragment differently. A molecule that may lie on top of the layer takes almost no room, so one that evaporates slowly can pile up past a layer. A metal complex's saddle is raised as its reactants are, and any other by the mean of its two sides. There are no hydrogen bonds between unlike species, so NH3 and H2O are hindered too much. In 5678 of our rev-vdW-DF2 calculations of a fragment or a saddle in a layer of another, made after this rule was chosen, the mean rise was 0.52 eV, and 0.80 eV by this rule, whose mean error was 0.50 eV (77% of the rises' mean size). 40% of those layers were of O, CO, Cl or F, and 75% on pure metals. A full layer can jam, since a step's products need their whole size in it, which can give a false lack of growth. Growth can be very sensitive to those sizes: making one residue 7% smaller cut one cycle's a hundredfold, and giving fragments that differ only in H their own sizes, in place of one, moved some onsets by over 200 K, in several functionals alike. The model also assumes that H crowds only H, that bare metal atoms crowd only each other, that a co-reactant's own O, N, halogen, Si, B, Al or Zn species crowd only each other (but for O beside a halide or oxide precursor), and that all the rest crowd each other. In DFT's layers those groups do crowd each other. The assumption stands in for a real layer's defects and for reactions on top of it, so the groups' amounts can add up to more than a real face holds. One further run has a single group. Where a layer was calculated in two cells, and its lone fragment binds more strongly in the wider one than in the narrower, that gain is left out, as is any smaller repulsion."}, "checks_against_measurements": ["This model missed our pass mark against published processes (70% of each outcome right, and temperatures within 50 K, better than guessing their median and 75% in order). So did an earlier version, whose cases guided its changes. It ran at its own doses, on flat faces, and is fitted to no case, but wasn't built blind to any. Growth counted, self-limited or not, at any temperature that the paper tried, unless one foreign solid stayed favoured. The figures are rev-vdW-DF2's. Its new cases are too few for a pass. Of 6 processes that grew the metal, it grew it in 3, but all of those are just old cases with one more dose. In 6 that grew an oxide or a nitride, it grew no metal, but nothing else either. For 7 precursors, its temperatures of decomposition were a mean 219 K from the published ones (42% of the absolute temperature; +162 K with its sign), or 120 K (23%; +40 K) if their carbon can become graphite, against 85 K for guessing their median. Many of the published ones are only upper bounds, and one is disputed. On the old cases, which are no test of the changes, it grew the metal in 19 of the 24 that did (RPBE in 4, and rev-vdW-DF2 in 2 if every adsorbate crowds every other), and wrongly in 3 of the 11 that didn't. It was off by 78 K (16%; +58 K) in 18 lowest reported temperatures of growth, against 47 K for guessing, and by 267 K (50%; +255 K) in 8 of decomposition, or 126 K (24%; +37 K) with graphite, against 86 K. Temperatures outside 50 to 650 °C count as those ends, and without graphite 9 of the 15 precursors didn't decompose below 650 °C. Most of the processes that grew the metal burn the ligands of Ru, Rh or Ir, and none confirms the model's growth from a chloride, or of a silicide or an aluminide.", "Against the tabulated enthalpies of 26 whole reactions of 12 precursors (halides, carbonyls and RuO₄), for each molecule of precursor, the mean absolute error was 1.57 eV (47% of the mean size) in rev-vdW-DF2, 1.59 (47%) in r²SCAN+rVV10, 1.94 (57%) in optB88-vdW and 1.76 (52%) in RPBE. Every one was too far uphill in every method, so the methods' spread doesn't show this error. VASP repeated three of them in all but RPBE, and was a further 0.05 to 0.36 eV uphill (2% to 13% of the error). In rev-vdW-DF2, 93 differences between them of over 0.3 eV (5.1 on average) were 15% off, and 95% had the right sign. So rev-vdW-DF2 missed our pass mark (0.5 eV and 15%). For 3 that burn two precursors' ligands, the mean absolute error was 5.53 eV (8.9% of the mean size) in rev-vdW-DF2, 4.46 (7.1%) in r²SCAN+rVV10, 5.67 (9.1%) in optB88-vdW and 4.88 (7.8%) in RPBE. So rev-vdW-DF2 missed our pass mark (the same).", "Against 15 barriers of small molecules on Ru, Rh, Ir and NiAl, derived from measurements (three are those of functionals that match molecular beams, one of them RPBE), the mean absolute error was 0.41 eV (46% of the mean size) in rev-vdW-DF2, 0.50 (55%) in r²SCAN+rVV10, 0.35 (39%) in optB88-vdW and 0.16 (18%) in RPBE. On average rev-vdW-DF2 put the 7 from the gas 0.56 eV (77%) too low, the 5 splittings on the surface 0.29 eV (31%) too low and the 3 recombinations 0.28 eV (22%) too high. In rev-vdW-DF2, 29 differences between them of over 0.2 eV (0.87 on average) were 58% off, and 86% had the right sign. So rev-vdW-DF2 missed our pass mark (0.2 eV and 25%, with differences under 50% off and 85% right in sign). RPBE met it. Trends between faces are barely tested. No measured case had a halogen, a precursor or a large ligand, or was on Mo or a silicide.", "Against 9 binding energies of H, O and small molecules on Ru, Rh and Ir, derived from measurements, the mean absolute error was 0.33 eV (29% of the mean size) in rev-vdW-DF2, 0.49 (43%) in r²SCAN+rVV10, 0.33 (29%) in optB88-vdW and 0.29 (25%) in RPBE. In rev-vdW-DF2, all of them were too strong. RPBE's error is mostly that of NH₃ and two alkanes, which it binds too weakly or not at all. In rev-vdW-DF2, 7 differences between them of over 0.2 eV (0.61 on average) were 25% off, and 100% had the right sign. So rev-vdW-DF2 missed our pass mark (0.2 eV and 25%, with differences under 50% off and 85% right in sign). Trends between faces are barely tested. No measured case had a halogen, a precursor or a large ligand, or was on Mo or a compound."], "this_network": {"fragments": 89, "steps": {"with a saddle": 118, "with no saddle on their lowest proposed path": 2, "with an estimated top": 4}, "layers": 13}, "how_steps_are_given": "Each functional's list is the reaction energy and the barrier (electronic, in eV), and log10 of the rate constant per second at 200, 300 and 400 °C. All are for the bare face, and count from reactants that lie apart, so crowding changes them. A rate is the constant times each reactant's coverage, and a landing's is for one site at its dose's pressure. The bonds and the prefactor are rev-vdW-DF2's, and the prefactor goes with the electronic barrier at 300 °C. The lists of fastest steps rank only scissions, chosen transfers and desorption, and not additions or most other reverse steps, which may be faster.", "cycle": {"simulation": "rev-vdW-DF2's at 400 °C", "outcome": "self-limited growth, with solid C favoured", "its last cycle's balance for each Ir atom, to two figures, without traces but with side reactions, which an endless supply of gas can make huge": "Ir(EtCp)(cod)(g) + 320000 HCOOH(g) → Ir(s) + 320000 CO2(g) + 3200 CO(g) + 320000 H2(g) + 3200 H2O(g)", "route": "One closed route along that cycle's net flows, for one unit of Ir. Others run beside it, so its net reaction needn't be the balance.", "net": {"reaction": "Ir(EtCp)(cod)(g) + 15 HCOOH(g) → Ir(s) + 30 CO(g) + 51/2 H2(g)", "electronic energy, and free energy at 200, 300 and 400 °C with each gas at 1 bar, in eV": {"rev-vdW-DF2": [37.64, 4.61, -0.89, -6.43], "r²SCAN+rVV10": [41.04, 8.01, 2.51, -3.03], "optB88-vdW": [34.99, 1.96, -3.54, -9.08], "RPBE": [31.83, -1.2, -6.7, -12.24]}, "agreement": "The functionals disagree on the sign at 300 °C, where they differ by up to 9.21 eV, or 270% of its mean size.", "by_other_methods": {"about": "Enthalpy at 298 K, partly from measurement. The gases and the solid's free atoms are in each method, in Gaussians, with rev-vdW-DF2's vibrations. The atoms condense by their elements' measured enthalpies of sublimation (CRC Handbook, 2000), and a compound forms from its elements in rev-vdW-DF2. It has no spin–orbit coupling, whose lowering of a heavy atom would put deposition further downhill. No rate or simulation uses it. Against the tabulated enthalpies of 12 reductions of gaseous halides and oxides by H₂, the mean absolute error was 0.46 eV (20% of the mean size) in ωB97M-V, 0.55 (23%) in ωB97M(2) and 0.35 (15%) in CCSD(T). So ωB97M-V missed our pass mark (0.5 eV and 15%). On the 26 reactions by which the slabs' methods were checked, the mean absolute error was 0.72 eV (21% of the mean size) in ωB97M-V, 0.85 (25%) in ωB97M(2) and 0.32 (9.4%) in CCSD(T). On the 3 that burn ligands, the mean absolute error was 1.68 eV (2.7% of the mean size) in ωB97M-V, 1.68 (2.7%) in ωB97M(2) and 0.32 (2.1%) in CCSD(T) (on the 1 that gave a value). No scored case had Rh or Ir.", "enthalpy_at_25_°C_eV": {"CCSD(T)": 22.35, "ωB97M-V": 24.47, "ωB97M(2)": 24.19}}}, "doses": [{"dose": "Ir(EtCp)(cod)", "sum": "Ir(EtCp)(cod)(g) → Ir(s) + CCHCHC(C)CHC* + 2 CCHCHC* + 7 H2(g)", "steps": [{"step": "Ir(EtCp)(cod)(g) → Ir(EtCp)(cod)*", "rev-vdW-DF2": [-1.34, 0.0, 3.6, 3.6, 3.5], "r²SCAN+rVV10": [-1.66, 0.0, 3.6, 3.6, 3.5], "optB88-vdW": [-1.46, 0.0, 3.6, 3.6, 3.5], "RPBE": [0.24, 0.24, -4.7, -4.1, -3.6]}, {"step": "Ir(EtCp)(cod)* → Ir(cyclo[CCH2CH2CHCHCH2CH2CH])(EtCp)* + H*", "rev-vdW-DF2": [-2.6, 0.51, 9.6, 10.2, 10.7], "r²SCAN+rVV10": [-3.0, 0.4, 10.8, 11.1, 11.4], "optB88-vdW": [-2.39, 0.58, 8.9, 9.6, 10.2], "RPBE": [-0.9, 1.08, 3.6, 5.2, 6.4], "bonds_at_the_saddle": "C–H 1.68 Å", "log10_prefactor": 14.7}, {"step": "Ir(cyclo[CCH2CH2CHCHCH2CH2CH])(EtCp)* → Ir(EtCp)* + cyclo[CCH2CH2CHCHCH2CH2CH]*", "note": "Its lowest proposed path had no saddle. Any further barrier is the height of a pose on that path over the lowest one.", "rev-vdW-DF2": [0.03, 1.37, 0.2, 2.8, 4.6], "r²SCAN+rVV10": [0.0, 1.45, -0.6, 2.0, 4.0], "optB88-vdW": [0.03, 1.33, 0.7, 3.1, 4.9], "RPBE": [-0.43, 1.27, 1.3, 3.6, 5.3], "log10_prefactor": 14.8}, {"step": "cyclo[CCH2CH2CHCHCH2CH2CH]* → cyclo[CCH2CH2CHCCH2CH2CH]* + H*", "rev-vdW-DF2": [-0.47, 0.14, 12.6, 12.7, 12.7], "r²SCAN+rVV10": [-0.57, 0.07, 13.0, 13.1, 13.1], "optB88-vdW": [-0.37, 0.25, 11.4, 11.7, 11.8], "RPBE": [-0.28, 0.3, 10.9, 11.2, 11.5], "bonds_at_the_saddle": "C–H 1.40 Å", "log10_prefactor": 13.9}, {"step": "cyclo[CCH2CH2CHCCH2CH2CH]* → cyclo[CCH2CH2CHCCHCH2CH]* + H*", "rev-vdW-DF2": [-0.38, 0.32, 10.5, 11.0, 11.3], "r²SCAN+rVV10": [-0.43, 0.3, 10.7, 11.1, 11.4], "optB88-vdW": [-0.33, 0.41, 9.6, 10.2, 10.7], "RPBE": [-0.3, 0.4, 9.7, 10.3, 10.7], "bonds_at_the_saddle": "C–H 1.51 Å", "log10_prefactor": 13.8}, {"step": "cyclo[CCH2CH2CHCCHCH2CH]* → cyclo[CCCH2CH2CCHCH2CH]* + H*", "rev-vdW-DF2": [-0.29, 0.32, 10.6, 11.1, 11.4], "r²SCAN+rVV10": [-0.42, 0.21, 11.7, 12.0, 12.2], "optB88-vdW": [-0.24, 0.41, 9.7, 10.3, 10.8], "RPBE": [-0.27, 0.36, 10.2, 10.8, 11.2], "bonds_at_the_saddle": "C–H 1.46 Å", "log10_prefactor": 13.9}, {"step": "Ir(EtCp)* → Ir(cyclo[C(CHCH3)CHCHCHCH])* + H*", "rev-vdW-DF2": [0.16, 0.78, 5.8, 7.0, 7.9], "r²SCAN+rVV10": [0.04, 0.83, 5.3, 6.6, 7.5], "optB88-vdW": [0.23, 0.81, 5.5, 6.8, 7.7], "RPBE": [0.61, 0.95, 4.0, 5.5, 6.6], "bonds_at_the_saddle": "C–H 1.87 Å", "log10_prefactor": 13.9}, {"step": "cyclo[CCCH2CH2CCHCH2CH]* → cyclo[CCCH2CH2CCCH2CH]* + H*", "rev-vdW-DF2": [-0.07, 0.69, 6.9, 8.0, 8.8], "r²SCAN+rVV10": [-0.18, 0.62, 7.6, 8.6, 9.3], "optB88-vdW": [-0.02, 0.77, 6.0, 7.3, 8.2], "RPBE": [-0.04, 0.74, 6.3, 7.5, 8.4], "bonds_at_the_saddle": "C–H 1.39 Å", "log10_prefactor": 14.0}, {"step": "Ir(cyclo[C(CHCH3)CHCHCHCH])* → Ir* + cyclo[C(CHCH3)CHCHCHCH]*", "rev-vdW-DF2": [-0.03, 0.7, 2.7, 4.2], "r²SCAN+rVV10": [-0.05, 1.29, -0.6, 1.7, 3.3], "optB88-vdW": [0.04, 0.7, 2.7, 4.2], "RPBE": [0.49, 1.71, -5.0, -2.0, 0.2], "bonds_at_the_saddle": "Ir–C 2.68 Å", "log10_prefactor": 13.0}, {"step": "cyclo[CCCH2CH2CCCH2CH]* → CCH2CH2CCCH2CHC*", "rev-vdW-DF2": [-0.8, 1.03, 2.8, 4.6, 5.9], "r²SCAN+rVV10": [-0.93, 1.01, 2.9, 4.7, 6.0], "optB88-vdW": [-0.78, 1.07, 2.3, 4.3, 5.6], "RPBE": [-0.93, 1.03, 2.8, 4.6, 5.9], "bonds_at_the_saddle": "C–C 1.93 Å", "log10_prefactor": 13.6}, {"step": "CCH2CH2CCCH2CHC* → CCH2CH2CCCHCHC* + H*", "rev-vdW-DF2": [0.07, 1.09, 3.6, 5.4, 6.6], "r²SCAN+rVV10": [0.11, 1.2, 2.4, 4.3, 5.7], "optB88-vdW": [0.02, 1.11, 3.4, 5.1, 6.4], "RPBE": [0.02, 1.12, 3.2, 5.0, 6.3], "bonds_at_the_saddle": "C–H 1.46 Å", "log10_prefactor": 14.9}, {"step": "cyclo[C(CHCH3)CHCHCHCH]* → cyclo[C(CHCH2)CHCHCHCH]* + H*", "rev-vdW-DF2": [-0.11, 0.69, 6.5, 7.6, 8.4], "r²SCAN+rVV10": [-0.17, 0.67, 6.8, 7.9, 8.6], "optB88-vdW": [-0.03, 0.81, 5.4, 6.7, 7.6], "RPBE": [0.09, 0.87, 4.6, 6.1, 7.1], "bonds_at_the_saddle": "C–H 1.48 Å", "log10_prefactor": 13.7}, {"step": "cyclo[C(CHCH2)CHCHCHCH]* → cyclo[C(CHCH)CHCHCHCH]* + H*", "rev-vdW-DF2": [0.07, 0.71, 6.8, 8.0, 8.8], "r²SCAN+rVV10": [-0.05, 0.63, 7.7, 8.7, 9.4], "optB88-vdW": [0.15, 0.82, 5.6, 7.0, 7.9], "RPBE": [0.12, 0.77, 6.1, 7.4, 8.3], "bonds_at_the_saddle": "C–H 1.47 Å", "log10_prefactor": 14.2}, {"step": "CCH2CH2CCCHCHC* → CCH2CH2C* + CCHCHC*", "rev-vdW-DF2": [-0.35, 1.54, -2.4, 0.3, 2.3], "r²SCAN+rVV10": [-0.51, 1.61, -3.2, -0.3, 1.7], "optB88-vdW": [-0.17, 1.6, -3.1, -0.3, 1.8], "RPBE": [-0.23, 1.59, -3.0, -0.1, 1.9], "bonds_at_the_saddle": "C–C 1.94 Å", "log10_prefactor": 13.9}, {"step": "cyclo[C(CHCH)CHCHCHCH]* → cyclo[C(CHC)CHCHCHCH]* + H*", "rev-vdW-DF2": [0.06, 0.56, 8.6, 9.4, 10.0], "r²SCAN+rVV10": [0.03, 0.53, 8.9, 9.7, 10.3], "optB88-vdW": [0.1, 0.62, 8.0, 8.9, 9.6], "RPBE": [0.09, 0.58, 8.3, 9.2, 9.8], "bonds_at_the_saddle": "C–H 1.54 Å", "log10_prefactor": 14.3}, {"step": "cyclo[C(CHC)CHCHCHCH]* → cyclo[C(CHC)CCHCHCH]* + H*", "rev-vdW-DF2": [0.53, 1.11, 2.8, 4.6, 5.9], "r²SCAN+rVV10": [0.48, 1.11, 2.7, 4.6, 5.9], "optB88-vdW": [0.61, 1.22, 1.5, 3.6, 5.0], "RPBE": [0.58, 1.19, 1.9, 3.9, 5.3], "bonds_at_the_saddle": "C–H 1.56 Å", "log10_prefactor": 14.3}, {"step": "cyclo[C(CHC)CCHCHCH]* → cyclo[C(CHC)CCCHCH]* + H*", "rev-vdW-DF2": [0.47, 1.09, 3.6, 5.5, 6.9], "r²SCAN+rVV10": [0.55, 1.16, 3.0, 5.0, 6.4], "optB88-vdW": [0.32, 1.01, 4.5, 6.3, 7.5], "RPBE": [0.08, 0.84, 6.3, 7.8, 8.8], "bonds_at_the_saddle": "C–H 1.49 Å", "log10_prefactor": 15.2}, {"step": "cyclo[C(CHC)CCCHCH]* → CCHCHC(C)CHC*", "note": "Its top is the highest of several saddles.", "rev-vdW-DF2": [-0.96, 0.18, 11.5, 11.8, 12.0], "r²SCAN+rVV10": [-1.16, 0.16, 11.7, 11.9, 12.1], "optB88-vdW": [-0.8, 0.26, 10.6, 11.0, 11.3], "RPBE": [-0.69, 0.26, 10.6, 11.0, 11.3], "bonds_at_the_saddle": "C–C 1.81 Å", "log10_prefactor": 13.3}, {"step": "CCH2CH2C* → CCH2CHC* + H*", "rev-vdW-DF2": [0.28, 0.99, 3.7, 5.4, 6.5], "r²SCAN+rVV10": [0.16, 0.93, 4.4, 5.9, 6.9], "optB88-vdW": [0.35, 1.08, 2.8, 4.6, 5.9], "RPBE": [0.43, 1.15, 2.1, 4.0, 5.3], "bonds_at_the_saddle": "C–H 1.63 Å", "log10_prefactor": 14.1}, {"step": "CCH2CHC* → CCHCHC* + H*", "rev-vdW-DF2": [-0.14, 0.8, 5.8, 7.1, 8.0], "r²SCAN+rVV10": [-0.23, 0.75, 6.4, 7.6, 8.4], "optB88-vdW": [-0.08, 0.9, 4.8, 6.2, 7.3], "RPBE": [-0.02, 0.93, 4.5, 6.0, 7.0], "bonds_at_the_saddle": "C–H 1.47 Å", "log10_prefactor": 14.1}, {"step": "2 H* → H2*", "times": "7", "rev-vdW-DF2": [0.96, 1.01, 4.0, 6.0, 7.3], "r²SCAN+rVV10": [1.18, 1.19, 2.2, 4.4, 6.0], "optB88-vdW": [0.88, 0.95, 4.7, 6.5, 7.8], "RPBE": [0.77, 0.93, 4.9, 6.7, 7.9], "bonds_at_the_saddle": "H–H 0.76 Å", "log10_prefactor": 14.9}, {"step": "H2* → H2(g)", "times": "7", "rev-vdW-DF2": [0.05, 0.05, 11.1, 11.0, 11.0], "r²SCAN+rVV10": [0.06, 0.06, 11.0, 10.9, 10.9], "optB88-vdW": [0.06, 0.06, 11.0, 10.9, 10.9], "RPBE": [-0.02, 0.0, 11.8, 11.6, 11.5], "log10_prefactor": 11.4}, {"step": "Ir* → Ir(s)", "reaction_energy_eV": {"rev-vdW-DF2": -1.83, "r²SCAN+rVV10": -1.93, "optB88-vdW": -1.73, "RPBE": -1.72}}]}, {"dose": "HCOOH", "sum": "CCHCHC(C)CHC* + 2 CCHCHC* + 15 HCOOH(g) → 30 CO(g) + 37/2 H2(g)", "steps": [{"step": "CCHCHC(C)CHC* → CCHCHCCHC* + C*", "rev-vdW-DF2": [0.07, 1.46, -2.2, 0.4, 2.3], "r²SCAN+rVV10": [-0.01, 1.42, -1.8, 0.8, 2.6], "optB88-vdW": [0.04, 1.51, -2.7, 0.1, 2.0], "RPBE": [0.05, 1.61, -3.8, -0.9, 1.2], "bonds_at_the_saddle": "C–C 2.71 Å", "log10_prefactor": 13.3}, {"step": "CCHCHCCHC* → CHCCHCHC* + C*", "rev-vdW-DF2": [0.17, 1.29, -0.2, 2.1, 3.8], "r²SCAN+rVV10": [0.1, 1.31, -0.5, 1.9, 3.6], "optB88-vdW": [0.2, 1.27, -0.1, 2.2, 3.9], "RPBE": [0.21, 1.31, -0.4, 1.9, 3.6], "bonds_at_the_saddle": "C–C 2.23 Å", "log10_prefactor": 13.4}, {"step": "CHCCHCHC* → CCHCHC* + CH*", "note": "Its lowest proposed path had no saddle. Any further barrier is the height of a pose on that path over the lowest one.", "rev-vdW-DF2": [-0.46, 3.3, 4.9, 6.1], "r²SCAN+rVV10": [-0.66, 0.95, 3.2, 4.9, 6.1], "optB88-vdW": [-0.28, 0.99, 2.8, 4.5, 5.8], "RPBE": [-0.27, 0.98, 2.9, 4.6, 5.8], "log10_prefactor": 13.2}, {"step": "CCHCHC* → CHCHC* + C*", "times": "3", "rev-vdW-DF2": [0.53, 1.65, -3.9, -0.9, 1.2], "r²SCAN+rVV10": [0.42, 1.69, -4.3, -1.3, 0.9], "optB88-vdW": [0.54, 1.65, -4.0, -0.9, 1.2], "RPBE": [0.57, 1.69, -4.3, -1.2, 0.9], "bonds_at_the_saddle": "C–C 2.13 Å", "log10_prefactor": 13.6}, {"step": "HCOOH(g) → HCOOH*", "times": "15", "rev-vdW-DF2": [-0.74, 0.0, 5.1, 5.0, 5.0], "r²SCAN+rVV10": [-0.96, 0.0, 5.1, 5.0, 5.0], "optB88-vdW": [-0.75, 0.0, 5.1, 5.0, 5.0], "RPBE": [-0.06, 0.0, 1.6, 1.7, 1.7]}, {"step": "CHCHC* → CHC* + CH*", "times": "3", "rev-vdW-DF2": [0.0, 1.27, 0.6, 2.9, 4.5], "r²SCAN+rVV10": [-0.08, 1.32, 0.2, 2.5, 4.1], "optB88-vdW": [0.05, 1.3, 0.4, 2.7, 4.3], "RPBE": [0.01, 1.29, 0.5, 2.8, 4.4], "bonds_at_the_saddle": "C–C 2.00 Å", "log10_prefactor": 14.1}, {"step": "HCOOH* → HCO* + OH*", "times": "15", "rev-vdW-DF2": [0.11, 0.39, 7.9, 8.6, 9.0], "r²SCAN+rVV10": [0.0, 0.32, 8.6, 9.2, 9.6], "optB88-vdW": [0.12, 0.39, 7.9, 8.5, 9.0], "RPBE": [0.38, 0.68, 4.8, 6.0, 6.9], "bonds_at_the_saddle": "C–O 1.95 Å", "log10_prefactor": 12.0}, {"step": "CHC* → CH* + C*", "times": "3", "rev-vdW-DF2": [-0.72, 0.72, 5.1, 6.4, 7.3], "r²SCAN+rVV10": [-0.79, 0.73, 5.1, 6.4, 7.3], "optB88-vdW": [-0.68, 0.74, 5.0, 6.3, 7.2], "RPBE": [-0.65, 0.76, 4.8, 6.1, 7.1], "bonds_at_the_saddle": "C–C 2.29 Å", "log10_prefactor": 12.8}, {"step": "HCO* → CO* + H*", "times": "30", "rev-vdW-DF2": [-1.07, 0.51, 8.8, 9.6, 10.2], "r²SCAN+rVV10": [-1.16, 0.61, 7.7, 8.8, 9.5], "optB88-vdW": [-1.07, 0.5, 8.9, 9.7, 10.3], "RPBE": [-1.24, 0.36, 10.4, 10.9, 11.3], "bonds_at_the_saddle": "C–H 1.18 Å", "log10_prefactor": 14.1}, {"step": "CO* → CO(g)", "times": "30", "rev-vdW-DF2": [2.18, 2.18, -6.5, -2.7, 0.0], "r²SCAN+rVV10": [2.43, 2.43, -9.2, -4.8, -1.8], "optB88-vdW": [2.13, 2.13, -6.0, -2.3, 0.4], "RPBE": [1.8, 1.8, -2.5, 0.7, 2.9], "log10_prefactor": 16.5}, {"step": "CH* + OH* → CHOH*", "times": "15", "rev-vdW-DF2": [0.32, 0.92, 3.3, 5.1, 6.3], "r²SCAN+rVV10": [0.46, 1.02, 2.3, 4.2, 5.5], "optB88-vdW": [0.25, 0.87, 3.8, 5.5, 6.6], "RPBE": [0.06, 0.84, 4.1, 5.7, 6.8], "bonds_at_the_saddle": "C–O 2.06 Å", "log10_prefactor": 13.1}, {"step": "CHOH* → HCO* + H*", "times": "15", "rev-vdW-DF2": [-0.3, 0.39, 10.2, 10.6, 11.0], "r²SCAN+rVV10": [-0.4, 0.44, 9.7, 10.2, 10.6], "optB88-vdW": [-0.29, 0.4, 10.1, 10.6, 10.9], "RPBE": [-0.14, 0.45, 9.6, 10.1, 10.5], "bonds_at_the_saddle": "O–H 1.40 Å", "log10_prefactor": 14.1}, {"step": "C* + H* → CH*", "times": "8", "rev-vdW-DF2": [-0.47, 0.63, 6.5, 7.6, 8.4], "r²SCAN+rVV10": [-0.37, 0.68, 6.0, 7.2, 8.1], "optB88-vdW": [-0.5, 0.66, 6.2, 7.3, 8.2], "RPBE": [-0.54, 0.62, 6.6, 7.7, 8.5], "bonds_at_the_saddle": "C–H 1.53 Å", "log10_prefactor": 13.2}, {"step": "2 H* → H2*", "times": "37/2", "values": "as above"}, {"step": "H2* → H2(g)", "times": "37/2", "values": "as above"}]}]}, "competing_reactions": {"fastest_steps_of_each_reactant_and_ligand": {"Ir(EtCp)(cod)*": [{"step": "Ir(EtCp)(cod)* → Ir(cyclo[CCH2CH2CHCHCH2CH2CH])(EtCp)* + H*", "values": "as above"}, {"step": "Ir(EtCp)(cod)* → Ir(cyclo[C(CHCH3)CHCHCHCH])(cod)* + H*", "rev-vdW-DF2": [-2.92, 0.54, 8.8, 9.5, 9.9], "r²SCAN+rVV10": [-3.35, 0.43, 10.0, 10.4, 10.8], "optB88-vdW": [-2.7, 0.67, 7.4, 8.3, 9.0], "RPBE": [-1.21, 1.11, 2.7, 4.4, 5.7], "bonds_at_the_saddle": "C–H 1.53 Å", "log10_prefactor": 14.2}, {"step": "Ir(EtCp)(cod)* → Ir(EtCp)(cod)(g)", "rev-vdW-DF2": [1.34, 1.34, 4.5, 6.8, 8.4], "r²SCAN+rVV10": [1.66, 1.66, 1.1, 4.0, 6.0], "optB88-vdW": [1.46, 1.46, 3.2, 5.7, 7.5], "RPBE": [-0.24, 0.0, 13.0, 13.1, 13.1], "log10_prefactor": 18.6}], "HCOOH*": [{"step": "HCOOH* → HCOO* + H*", "rev-vdW-DF2": [-0.62, 0.39, 10.0, 10.5, 10.9], "r²SCAN+rVV10": [-0.78, 0.41, 9.8, 10.3, 10.7], "optB88-vdW": [-0.63, 0.37, 10.2, 10.7, 11.0], "RPBE": [-0.43, 0.43, 9.6, 10.2, 10.6], "bonds_at_the_saddle": "O–H 1.61 Å", "log10_prefactor": 14.0}, {"step": "HCOOH* → HCOOH(g)", "rev-vdW-DF2": [0.74, 0.74, 9.2, 10.4, 11.3], "r²SCAN+rVV10": [0.96, 0.96, 6.8, 8.5, 9.6], "optB88-vdW": [0.75, 0.75, 9.0, 10.3, 11.2], "RPBE": [0.06, 0.06, 13.0, 13.1, 13.1], "log10_prefactor": 16.9}, {"step": "HCOOH* → HCO* + OH*", "values": "as above"}], "(EtCp)*": [{"step": "(EtCp)* → cyclo[C(CHCH3)CHCHCHCH]* + H*", "rev-vdW-DF2": [-0.56, 0.42, 9.7, 10.3, 10.8], "r²SCAN+rVV10": [-0.69, 0.35, 10.5, 10.9, 11.3], "optB88-vdW": [-0.5, 0.51, 8.7, 9.5, 10.0], "RPBE": [-0.36, 0.56, 8.2, 9.0, 9.7], "bonds_at_the_saddle": "C–H 1.39 Å", "log10_prefactor": 14.0}], "cod*": [{"step": "cod* → cyclo[CCH2CH2CHCHCH2CH2CH]* + H*", "rev-vdW-DF2": [-0.43, 0.13, 12.6, 12.6, 12.6], "r²SCAN+rVV10": [-0.46, 0.09, 13.0, 12.9, 12.9], "optB88-vdW": [-0.35, 0.25, 11.3, 11.5, 11.7], "RPBE": [-0.35, 0.22, 11.5, 11.8, 11.9], "bonds_at_the_saddle": "C–H 1.46 Å", "log10_prefactor": 13.7}, {"step": "cod* → cod(g)", "rev-vdW-DF2": [2.07, 2.07, -2.9, 0.9, 3.6], "r²SCAN+rVV10": [2.54, 2.54, -7.9, -3.2, 0.1], "optB88-vdW": [1.95, 1.95, -1.6, 2.0, 4.5], "RPBE": [-0.05, 0.0, 13.0, 13.1, 13.1], "log10_prefactor": 19.2}]}, "the_precursor_alone": {"about": "One dose and purge of the precursor on the clean face at 400 °C, in rev-vdW-DF2's simulation.", "gases_given_off_less_taken_up_per_nm2": {"H2(g)": 8.6, "Ir(EtCp)(cod)(g)": -1.3}, "left_on_each_nm2": {"CCHCHC*": 2.1, "CCHCHCCHC*": 1.3, "CCHCHC(C)CHC*": 0.38}, "one_of_its_routes": "Ir(EtCp)(cod)(g) → Ir(s) + CCHCHC(C)CHC* + 2 CCHCHC* + 7 H2(g)", "steps": [{"step": "Ir(EtCp)(cod)(g) → Ir(EtCp)(cod)*", "values": "as above"}, {"step": "Ir(EtCp)(cod)* → Ir(cyclo[CCH2CH2CHCHCH2CH2CH])(EtCp)* + H*", "values": "as above"}, {"step": "Ir(cyclo[CCH2CH2CHCHCH2CH2CH])(EtCp)* → Ir(EtCp)* + cyclo[CCH2CH2CHCHCH2CH2CH]*", "values": "as above"}, {"step": "cyclo[CCH2CH2CHCHCH2CH2CH]* → cyclo[CCH2CH2CHCCH2CH2CH]* + H*", "values": "as above"}, {"step": "cyclo[CCH2CH2CHCCH2CH2CH]* → cyclo[CCH2CH2CHCCHCH2CH]* + H*", "values": "as above"}, {"step": "cyclo[CCH2CH2CHCCHCH2CH]* → cyclo[CCCH2CH2CCHCH2CH]* + H*", "values": "as above"}, {"step": "Ir(EtCp)* → Ir(cyclo[C(CHCH3)CHCHCHCH])* + H*", "values": "as above"}, {"step": "cyclo[CCCH2CH2CCHCH2CH]* → cyclo[CCCH2CH2CCCH2CH]* + H*", "values": "as above"}, {"step": "Ir(cyclo[C(CHCH3)CHCHCHCH])* → Ir* + cyclo[C(CHCH3)CHCHCHCH]*", "values": "as above"}, {"step": "cyclo[CCCH2CH2CCCH2CH]* → CCH2CH2CCCH2CHC*", "values": "as above"}, {"step": "CCH2CH2CCCH2CHC* → CCH2CH2CCCHCHC* + H*", "values": "as above"}, {"step": "cyclo[C(CHCH3)CHCHCHCH]* → cyclo[C(CHCH2)CHCHCHCH]* + H*", "values": "as above"}, {"step": "cyclo[C(CHCH2)CHCHCHCH]* → cyclo[C(CHCH)CHCHCHCH]* + H*", "values": "as above"}, {"step": "CCH2CH2CCCHCHC* → CCH2CH2C* + CCHCHC*", "values": "as above"}, {"step": "cyclo[C(CHCH)CHCHCHCH]* → cyclo[C(CHC)CHCHCHCH]* + H*", "values": "as above"}, {"step": "cyclo[C(CHC)CHCHCHCH]* → cyclo[C(CHC)CCHCHCH]* + H*", "values": "as above"}, {"step": "cyclo[C(CHC)CCHCHCH]* → cyclo[C(CHC)CCCHCH]* + H*", "values": "as above"}, {"step": "cyclo[C(CHC)CCCHCH]* → CCHCHC(C)CHC*", "values": "as above"}, {"step": "CCH2CH2C* → CCH2CHC* + H*", "values": "as above"}, {"step": "CCH2CHC* → CCHCHC* + H*", "values": "as above"}, {"step": "2 H* → H2*", "times": "7", "values": "as above"}, {"step": "H2* → H2(g)", "times": "7", "values": "as above"}, {"step": "Ir* → Ir(s)", "values": "as above"}]}, "by_thermodynamics": {"about": "Each reactant's most favourable overall reaction by itself or with the film, whatever its rate, among the calculated solids and this network's gases, by rev-vdW-DF2's free energy at 300 °C.", "Ir(EtCp)(cod)": {"reaction": "Ir(EtCp)(cod)(g) → Ir(s) + 39/4 C(s) + 21/4 CH4(g)", "electronic energy, and free energy at 200, 300 and 400 °C with each gas at 1 bar, in eV": {"rev-vdW-DF2": [-5.79, -8.85, -9.42, -9.96], "r²SCAN+rVV10": [-5.97, -9.03, -9.59, -10.14], "optB88-vdW": [-5.98, -9.04, -9.61, -10.15], "RPBE": [-5.19, -8.25, -8.82, -9.37]}, "agreement": "The functionals agree on the sign at 300 °C, where they differ by up to 0.79 eV, or 8% of its mean size."}, "HCOOH": {"reaction": "HCOOH(g) → 3/4 CO2(g) + 1/4 CH4(g) + 1/2 H2O(g)", "electronic energy, and free energy at 200, 300 and 400 °C with each gas at 1 bar, in eV": {"rev-vdW-DF2": [-0.48, -0.78, -0.84, -0.9], "r²SCAN+rVV10": [-0.51, -0.81, -0.87, -0.93], "optB88-vdW": [-0.5, -0.8, -0.86, -0.92], "RPBE": [-0.62, -0.92, -0.98, -1.04]}, "agreement": "The functionals agree on the sign at 300 °C, where they differ by up to 0.14 eV, or 16% of its mean size."}}, "decomposition_in_the_gas": {"method": "Single points in Gaussian bases in our DFT code, on PBE0-D3(BJ) structures, for the single steps that a search with the learned potential OrbMol-v2 found likeliest. Saddles have transition-state theory's rates, and bonds that break without one a ceiling, from rejoining at every collision. The rates are for 10 Pa of the vapour in 100 Pa of N2, and are forward ones alone, so less is lost where the products rejoin. Surfaces, chains and routes of several steps aren't counted, and can be far faster. Against 5 measured rates of silanes' and aluminium alkyls' eliminations at high pressure, the rates were off by a mean factor of 18.1 in ωB97M-V, 19.8 in PBE0-D3(BJ) and 86.0 in r²SCAN-D4. As free-energy barriers, in ωB97M-V, 8 differences between them of over 0.2 eV (0.68 on average) were 29% off, and 100% had the right sign. So ωB97M-V missed our pass mark (tenfold, with differences under 50% off and 85% right in sign). No transition metal's rate was checked, nor the slowing at low pressure. These rates aren't in the simulation.", "Ir(EtCp)(cod)": {"fastest_at_400_°C": "Ir(EtCp)(cod) → Ir(cyclo[C(CH2)CHCHCHCH])(cod) + CH3", "doubts": ["A cyclic diene can pass its hydrogens to the metal and on to another ligand, or lose them as H2, in several steps, which the total lacks."], "log10 of a ceiling on the calculated channels' forward rate per second at 200, 300 and 400 °C": {"ωB97M-V": [-18.6, -12.0, -7.3], "PBE0-D3(BJ)": [-16.9, -10.6, -6.1], "r²SCAN-D4": [-13.4, -7.7, -3.7], "ωB97M(2)": [-18.9, -12.2, -7.5]}}, "HCOOH": {"fastest_at_400_°C": "HCOOH → H2O + CO", "log10 of the calculated channels' forward rate per second at 200, 300 and 400 °C": {"ωB97M-V": [-18.4, -13.1, -9.4], "PBE0-D3(BJ)": [-18.0, -12.8, -9.1], "r²SCAN-D4": [-16.7, -11.7, -8.2], "ωB97M(2)": [-18.3, -13.0, -9.3], "CCSD(T)": [-18.4, -13.1, -9.3]}}}}, "simulated_growth": {"about": "Simulated every 25 °C. Growth is the metal's atoms a nm² in the last cycle, and counts from 0.15. It's unlimited, as in chemical vapour deposition, if it's over 30 or if a dose of the precursor by itself still deposits over a quarter as much after 200 to 1,900 s of it, on the shared steps, which lack any traps or routes that this cycle's add. That deposit may then still be changing, by tenfold or more. What one reactant deposits otherwise is named at about that share, and etching is a net loss of the metal. Such rates assume an endless supply of gas. Self-limited growth needn't be saturated, since the cycle may clear the residues that stop a reactant by itself. A window is where growth is self-limited, the metal's share of the deposit is within 9 at.% of the film's, the precursor doesn't go on depositing with its residues, and no foreign solid is named. One is named only if it's favoured at the end of every dose (in unlimited growth, of the precursor's), among the elements and the incomplete set of compounds, nearly all binary, that were calculated. The face also has to hold over one atom a nm² of each of its foreign elements, even if only in whole ligands, so a solid may be favoured within a window too. Of several, the one that gains most for each of its atoms is named, though another may be more stable. Where the cycles swing, and no solid passes that test in all of them, one that passes it in over half of them is named. All four functionals put every checked deposition from a halide, a carbonyl or RuO4 too far uphill, by about half of its enthalpy's mean size, so a lack of growth, or etching, may be false even where they agree.", "doubt": "The precursor's carbon has no sink in the model's main runs, so any that stays shuts the face, and limits the growth by assumption. A lack of deposition by the precursor alone, or a window's upper end, is therefore no sign that it's stable. In the other limit, if its carbon can also become graphite with no barrier, which may be too easy, the precursor alone first goes on depositing at 350 °C in rev-vdW-DF2. Only bare C atoms and chains become graphite, so any other fragments can jam the face, and delay that by over 100 K.", "rev-vdW-DF2": {"outcomes": {"50 °C": "no growth of Ir", "75 to 375 °C": "no growth of Ir, with solid C favoured", "400 °C": "self-limited growth, with solid C favoured", "425 to 650 °C": "self-limited growth"}, "°C": [100, 150, 200, 250, 300, 350, 400], "Ir in a cycle": [0, 0, 0, 0, 0, 0, 0.63], "Ir from the precursor alone, with no sink for its carbon": [0, 0, 0, 0, 0, 0, 0], "Ir from the precursor alone, if its residues can form solids, and its carbon graphite, with no barrier": [0, 0, 0, 0, 0, 0.86, 2.1], "C left in broken ligands by its first dose": [12, 14, 20, 20, 20, 20, 19], "at_375_°C_where_the_cycles_give_no_growth": {"left_on_each_nm2": {"CCHCHC*": 3.9, "CCHCHCCHC*": 0.23, "O*": 0.23, "CCHCHC(C)CHC*": 0.09}, "most_limiting_step": "CH* + OH* → CHOH*, in the dose and purge of HCOOH. Its barrier on the bare face is 0.92 eV. Made ten times faster both ways, it raises the growth a few cycles later from 0.017 to 0.42, the most of 47 tried that pile up no residue. Over the last 20 of 200 more cycles the mean growth is 0.42 with that haste, and 0.017 without."}}, "r²SCAN+rVV10": {"outcomes": {"50 to 450 °C": "no growth of Ir, with solid C favoured", "475 °C": "self-limited growth, with solid C favoured", "500 to 650 °C": "self-limited growth"}, "°C": [100, 150, 200, 250, 300, 350, 400], "Ir in a cycle": [0, 0, 0, 0, 0, 0, 0], "Ir from the precursor alone, with no sink for its carbon": [0, 0.015, 0, 0, 0, 0, 0], "Ir from the precursor alone, if its residues can form solids, and its carbon graphite, with no barrier": [0, 0.015, 0, 0, 0, 0, 0], "where_the_layer_swings_from_cycle_to_cycle_so_that_the_last_ones'_mean_is_given": "450 to 475 °C", "C left in broken ligands by its first dose": [12, 12, 19, 21, 21, 21, 20], "at_400_°C_where_the_cycles_give_no_growth": {"left_on_each_nm2": {"CCHCHCCHC*": 2.0, "CCHCHC*": 1.8, "O*": 0.35, "CCH2CH2CCCHCHC*": 0.093}}}, "optB88-vdW": {"outcomes": {"50 to 75 °C": "no growth of Ir", "100 to 425 °C": "no growth of Ir, with solid C favoured", "450 °C": "self-limited growth, with solid C favoured", "475 to 650 °C": "self-limited growth"}, "°C": [100, 150, 200, 250, 300, 350, 400], "Ir in a cycle": [0, 0, 0, 0, 0, 0, 0], "Ir from the precursor alone, with no sink for its carbon": [0, 0, 0, 0, 0, 0, 0], "Ir from the precursor alone, if its residues can form solids, and its carbon graphite, with no barrier": [0, 0, 0, 0, 0, 1.4, 1.9], "where_the_layer_swings_from_cycle_to_cycle_so_that_the_last_ones'_mean_is_given": "425 to 450 °C", "C left in broken ligands by its first dose": [11, 15, 21, 21, 21, 21, 20], "at_400_°C_where_the_cycles_give_no_growth": {"left_on_each_nm2": {"CCHCHCCHC*": 2.1, "CCHCHC*": 1.6, "O*": 0.43, "CCH2CH2CCCHCHC*": 0.097}}}, "RPBE": {"outcomes": {"50 to 650 °C": "no growth of Ir"}, "°C": [100, 150, 200, 250, 300, 350, 400], "Ir in a cycle": [0, 0, 0, 0, 0, 0, 0], "Ir from the precursor alone, with no sink for its carbon": [0, 0, 0, 0, 0, 0, 0], "Ir from the precursor alone, if its residues can form solids, and its carbon graphite, with no barrier": [0, 0, 0, 0, 0, 0, 0], "C left in broken ligands by its first dose": [0, 0, 0, 0, 0, 0, 0], "at_400_°C_where_the_cycles_give_no_growth": {"left_on_each_nm2": {}}}, "rev-vdW-DF2, if every adsorbate crowds every other": {"50 to 100 °C": "no growth of Ir", "125 to 350 °C": "no growth of Ir, with solid C favoured", "375 to 400 °C": "self-limited growth, with solid C favoured", "425 to 650 °C": "self-limited growth"}}, "one_simulated_cycle": {"about": "Cycle 16 of rev-vdW-DF2's simulation at 400 °C, on each nm². Only the largest amounts are given.", "doses": [{"dose": "Ir(EtCp)(cod)", "gases_given_off_less_taken_up": {"H2(g)": 3.9, "Ir(EtCp)(cod)(g)": -0.63}, "left_after_its_purge": {"CCHCHC*": 1.9, "CCHCHCCHC*": 1.3, "CCHCHC(C)CHC*": 0.47}}, {"dose": "HCOOH", "gases_given_off_less_taken_up": {"HCOOH(g)": -200000, "H2(g)": 200000, "CO2(g)": 200000, "CO(g)": 2000, "H2O(g)": 2000}, "left_after_its_purge": {"C*": 2.1, "CCHCHC*": 1.8}}]}, "simulated_window_up_to_400_°C": {"rev-vdW-DF2": "none", "r²SCAN+rVV10": "none", "optB88-vdW": "none", "RPBE": "none", "agreement": "No functional has one.", "rev-vdW-DF2, if every adsorbate crowds every other": "none", "self-limited growth, without the window's other conditions": {"rev-vdW-DF2": "400 °C", "r²SCAN+rVV10": "none", "optB88-vdW": "none", "RPBE": "none"}}}